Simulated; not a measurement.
{"formula": "SrNi4O8", "space_group": "R-3m", "property": "Bader charges", "method": {"name": "r²SCAN+U (U = 2.4 eV on Ni), with Bader's analysis of the density", "program": "our DFT code", "known_error": "In our tests on over 100 crystals, our DFT code's and VASP's mean charges of an element differed by 0.01 e in the median, and by about 0.3 e at most, in perchlorates, where our DFT code's match a calculation with all the electrons."}, "notes": ["Sites are numbered by element in the order of the structure's list, and are given only where an element's atoms differ by 0.05 e or more.", "A Bader charge is not an oxidation state: in a salt it's usually smaller, and in an alloy it also counts how the atoms share the space.", "Our own script averages the atoms' charges, and gives any maximum of the density on a bond between two like atoms of a non-metal or metalloid to those atoms.", "The remaining notes are on the crystal's structure and ground state.", "In our tests on oxides of divalent Mn or Ni, the gap in r²SCAN with a U was mostly too narrow, by up to 1.8 eV.", "r²SCAN+U can choose the wrong magnetic order, or give one to a crystal that really has none."], "caution": "The crystal's structure or ground state is in some doubt; see the notes after the results.", "structure": {"cell": {"a": 5.667, "c": 17.921}, "sites": [["Sr", "3a", 0, 0, 0], ["Ni", "3b", 0, 0, 0.5], ["Ni", "9d", 0.5, 0, 0.5], ["O", "6c", 0, 0, 0.2199], ["O", "18h", 0.1562, 0.8438, 0.1114]], "relaxed_in": "r²SCAN+U (U = 2.4 eV on Ni)", "starting_structure": "a calculated one from the Materials Project"}, "values": {"mean_charges_e": {"Sr": 1.7, "Ni": 1.48, "O": -0.95}, "charges_of_unlike_sites_e": {"Ni1": 1.36, "Ni2": 1.52, "O1": -0.84, "O2": -0.99}, "mean_basin_volumes_Å3": {"Sr": 19.4, "Ni": 7.2, "O": 13.2}}, "ground_state": {"method": "r²SCAN+U", "program": "our DFT code", "energy_above_hull_meV_per_atom": 37, "magnetic_order": "antiferromagnetic"}, "notes_on_the_results": {"notes": ["The basins leave out 8% of the cell, where the density is under 0.001 electrons per bohr³.", "The remaining notes are on the crystal's structure and ground state.", "Learned potentials relaxed some other structures of this formula and put them higher, and DFT didn't calculate them, so one may still be lower."]}, "run_times": {"this_property": ["Our DFT code, r²SCAN+U single point with Bader charges (26 atoms, 200 k-points, spin-polarised): 84 s on 16 vCPUs (Intel Xeon)."]}}